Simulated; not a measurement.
{"material": "amorphous SiO₂/largely crystalline HfO₂ with an oxide layer of 75% Al and 25% Hg", "family": "dipole layers between amorphous silica and largely crystalline hafnia", "design": {"dopant": "Al", "codopant": "Hg", "share": 25}, "added_cations_1e14_per_cm2": {"Al": 5.44, "Hg": 1.81}, "method": "Learned potentials made this structure. NEP89 quenched the two films, and PET-MAD relaxed them, and then, with every mass set to 25 u, melted the middle of the stack at 5000 K, held it at 3200 K for 4.5 ps, cooled it to 1400 K in 9 ps and then to 100 K, and relaxed it. r²SCAN at 500 eV (PAW, Γ point, dipole correction) then relaxed it for up to 12 steps, towards 0.12 eV/Å. Atoms tagged 0 stayed where the potentials put them, and those tagged 2 moved as one body. The undoped stacks' and crystalline oxides' values were calculated beforehand in the DFT code, with the same PAW files. A threshold shift is the vacuum step of a blank, which is the same stack with a layer of HfO₂, less this stack's.", "check_against_measurements": "This method missed its check: for six elements, differences between mean shifts were 0.32 V off, where 0.25 was allowed and predicting no change gives 0.44. That supports a large change's direction, and not its size. The other quantities are unchecked. Measured with Al alone, in other stacks: +40 mV for each 10¹⁴/cm² (Suarez-Segovia et al., IEEE Electron Device Letters), and +0.12 V for 0.56 nm of its oxide (Zheng et al., IEEE Transactions on Electron Devices, 2022). No measured shift was compared for Hg.", "limits": "There is no silicon channel, gate metal or fixed charge, and the layer was put at the interface by hand. The potentials have no explicit long-range electrostatics. PET-MAD's energies favour large dipoles more than r²SCAN's do, so it probably exaggerates differences between layers. The slab's free faces can set its gap. The melt's height is fixed by an assumed volume for each oxide, which the added thickness mostly repeats.", "note": "This is one small glass. Its step scatters from glass to glass by 0.6 to 1.2 V, depending on the layer, so only the mean of many is a prediction. A state's shares are as the DFT code divides it among the atoms, and another division would give other shares.", "zero_of_the_shifts": "The blank only adds HfO₂ to HfO₂, which should shift nothing, yet its vacuum step lies 0.26 ± 0.05 V from that of the stack with no layer, for an unknown cause. So the zero of these shifts is unsure by about that much, and those from the blank were mostly more negative than the measured ones.", "threshold_shift_of_all_cells_V": {"mean": -0.363, "standard_error": 0.088, "cells": 101, "mean_from_the_stack_with_no_layer": -0.082}, "r2SCAN": {"vacuum_step_hafnia_less_silica_eV": -1.245, "slab_gap_eV": 1.625, "highest_filled_state_shares": {"O": 0.94, "Si": 0.0, "Hf": 0.06, "Hg": 0.0, "Al": 0.0}, "lowest_empty_state_shares": {"O": 0.47, "Si": 0.01, "Hf": 0.03, "Hg": 0.48, "Al": 0.02}, "threshold_shift_V": -0.435, "largest_force_left_eV_per_angstrom": 0.777, "dopants": {"Al": {"effective_coordination_number": 3.95, "oxygen_bond_angstrom": 1.78, "share_of_its_oxygens_on_Si": 0.39, "share_of_its_oxygens_on_Hf": 0.56}, "Hg": {"effective_coordination_number": 2.38, "oxygen_bond_angstrom": 2.154, "share_of_its_oxygens_on_Si": 0.4, "share_of_its_oxygens_on_Hf": 0.4}}, "Si_O_Si_bridges": 42, "oxygens_on_one_Si": 12, "O_O_bonds": 0}, "structure_from_the_learned_potentials": {"cell_angstrom": [10.5, 10.5, 29.0], "elements": "O O Si O O Si O Si Si O O O Si O O O O O O O O O O Si O O O O O Si Si O Si Si O O O O Si O O O O Si Si O Si Si Si O O Si Si O Si O O O Si O O O Si O Si O O Si O O O Si O O Hf O O O Hf O Hf O O O O O O Hf O O Hf O O O O O Hf O Hf O Hf O Hf O Hf Hf O Hf Hf Hf O Hf O O Hf O O Hf O Hf O Hf O O O O O O O O Hf Hf O Hf O O O O Hf O Hf O O O Hg O O O Al O Al O O Al Al O O Al Hg O O O Al", "tags": "1011100100000111101111000110011001011110001000101000001011010010000110101212212112111221121111211222112222122221212121221122122111121112222112121111111111111111111", "positions_angstrom": [[6.357, 6.599, 11.034], [4.267, 9.809, 8.995], [1.878, 2.598, 10.71], [10.091, 2.236, 13.76], [0.391, 2.176, 11.214], [1.011, 0.326, 6.947], [6.202, 9.382, 7.074], [8.719, 9.39, 12.834], [4.406, 6.244, 7.416], [1.91, 1.123, 5.846], [3.037, 5.492, 7.807], [6.726, 3.792, 5.387], [10.164, 8.204, 6.835], [1.16, 6.812, 10.269], [9.396, 0.211, 12.215], [9.862, 8.464, 13.461], [8.626, 10.15, 18.769], [7.624, 4.59, 7.805], [2.257, 9.178, 10.587], [5.502, 9.472, 15.435], [2.719, 3.227, 11.918], [2.695, 1.234, 10.226], [8.337, 10.475, 8.065], [10.288, 6.881, 9.376], [7.386, 8.302, 9.113], [1.826, 3.738, 9.527], [7.784, 8.701, 11.684], [5.408, 3.419, 7.668], [9.9, 5.67, 8.37], [0.848, 8.083, 14.071], [5.005, 6.481, 12.021], [10.489, 1.35, 7.653], [3.357, 1.663, 6.373], [2.211, 7.67, 11.209], [8.288, 2.269, 6.733], [4.493, 5.042, 12.589], [3.737, 7.09, 11.175], [5.82, 5.645, 17.67], [7.588, 7.564, 10.549], [9.252, 4.658, 5.883], [2.946, 2.609, 7.654], [0.332, 9.541, 6.222], [6.366, 1.275, 10.123], [2.288, 4.052, 7.982], [7.985, 3.82, 6.414], [8.599, 2.178, 9.369], [7.431, 2.443, 10.426], [4.647, 9.438, 7.454], [2.767, 10.268, 9.528], [0.233, 6.815, 6.2], [1.908, 10.267, 8.172], [6.268, 4.406, 8.658], [8.918, 1.454, 7.971], [4.84, 5.424, 6.05], [3.667, 3.712, 13.145], [10.433, 8.205, 8.449], [1.739, 7.736, 12.741], [6.625, 3.845, 10.117], [7.622, 9.087, 7.728], [9.039, 6.839, 10.428], [4.16, 0.255, 6.6], [5.475, 5.844, 8.625], [9.696, 1.82, 12.284], [4.175, 7.852, 7.206], [10.364, 5.351, 6.838], [8.543, 8.26, 6.675], [1.026, 4.237, 6.981], [6.224, 4.264, 16.933], [5.499, 7.312, 13.309], [4.233, 2.712, 5.456], [8.25, 2.493, 11.815], [5.255, 3.833, 6.072], [7.796, 7.72, 19.059], [6.673, 0.984, 23.553], [6.836, 2.934, 19.559], [6.676, 4.483, 23.563], [1.422, 0.982, 23.554], [0.961, 1.271, 16.346], [2.717, 9.724, 23.185], [3.417, 1.0, 15.736], [6.401, 6.222, 19.454], [9.443, 2.732, 21.794], [5.785, 1.031, 19.889], [5.82, 2.868, 17.815], [2.802, 4.429, 19.825], [9.114, 7.984, 23.606], [6.721, 6.23, 21.601], [1.962, 3.069, 16.248], [5.524, 4.445, 20.073], [6.718, 9.733, 21.596], [1.734, 5.92, 19.293], [0.479, 0.94, 19.858], [2.653, 7.687, 19.312], [5.503, 8.038, 19.973], [6.722, 2.74, 21.599], [10.105, 6.273, 17.639], [9.418, 4.256, 18.274], [1.47, 6.228, 21.601], [2.72, 2.727, 23.187], [6.674, 7.985, 23.555], [6.814, 9.576, 19.464], [7.929, 4.789, 19.496], [7.969, 9.73, 23.18], [4.19, 9.726, 21.794], [0.056, 0.981, 22.08], [7.97, 2.73, 23.184], [5.511, 4.151, 15.517], [7.97, 6.23, 23.187], [2.718, 6.225, 23.189], [0.055, 7.98, 22.081], [3.863, 7.978, 23.612], [4.333, 0.997, 18.114], [3.868, 4.476, 23.613], [3.11, 0.902, 19.751], [5.304, 7.978, 22.084], [0.171, 8.115, 19.893], [4.192, 6.228, 21.801], [10.014, 1.032, 17.965], [1.421, 7.977, 23.557], [0.058, 4.481, 22.084], [1.897, 5.1, 17.211], [1.84, 9.485, 19.417], [9.114, 0.978, 23.605], [9.441, 9.732, 21.788], [0.55, 2.883, 18.118], [3.862, 0.972, 23.607], [1.472, 2.737, 21.6], [0.541, 9.638, 17.759], [0.154, 4.661, 19.928], [7.851, 3.592, 14.236], [7.354, 10.31, 16.074], [5.309, 4.48, 22.088], [0.587, 6.724, 14.895], [1.968, 2.627, 19.578], [3.031, 9.984, 17.705], [4.194, 2.73, 21.8], [1.468, 9.728, 21.598], [9.117, 4.479, 23.607], [5.303, 0.978, 22.082], [8.643, 2.39, 18.847], [9.494, 8.24, 18.126], [1.425, 4.48, 23.562], [8.759, 1.378, 16.223], [9.442, 6.23, 21.797], [5.36, 0.523, 11.601], [6.258, 1.377, 15.091], [4.661, 10.094, 13.203], [2.763, 3.747, 14.501], [2.017, 10.332, 16.23], [7.524, 9.618, 13.937], [9.19, 2.833, 15.15], [8.561, 8.795, 16.43], [7.875, 4.219, 16.871], [6.209, 3.004, 14.427], [5.852, 8.875, 13.849], [1.555, 9.205, 14.976], [6.089, 10.312, 17.726], [4.747, 0.517, 14.761], [8.085, 5.903, 14.247], [10.396, 4.003, 15.913], [3.136, 2.607, 17.81], [4.868, 2.607, 13.326], [0.552, 5.675, 16.222]]}, "structure_after_r2SCAN": {"cell_angstrom": [10.5, 10.5, 29.0], "elements": "O O Si O O Si O Si Si O O O Si O O O O O O O O O O Si O O O O O Si Si O Si Si O O O O Si O O O O Si Si O Si Si Si O O Si Si O Si O O O Si O O O Si O Si O O Si O O O Si O O Hf O O O Hf O Hf O O O O O O Hf O O Hf O O O O O Hf O Hf O Hf O Hf O Hf Hf O Hf Hf Hf O Hf O O Hf O O Hf O Hf O Hf O O O O O O O O Hf Hf O Hf O O O O Hf O Hf O O O Hg O O O Al O Al O O Al Al O O Al Hg O O O Al", "tags": "1011100100000111101111000110011001011110001000101000001011010010000110101212212112111221121111211222112222122221212121221122122111121112222112121111111111111111111", "positions_angstrom": [[6.353, 6.663, 11.066], [4.267, 9.809, 8.995], [1.932, 2.629, 10.706], [10.099, 2.363, 13.671], [0.424, 2.254, 11.174], [1.011, 0.326, 6.947], [6.202, 9.382, 7.074], [8.684, 9.532, 12.771], [4.406, 6.244, 7.416], [1.91, 1.123, 5.846], [3.037, 5.492, 7.807], [6.726, 3.792, 5.387], [10.164, 8.204, 6.835], [1.158, 6.818, 10.272], [9.358, 0.33, 12.11], [9.848, 8.679, 13.459], [8.389, 10.263, 18.2], [7.624, 4.59, 7.805], [2.257, 9.2, 10.585], [5.482, 9.732, 15.369], [2.812, 3.225, 11.92], [2.715, 1.251, 10.223], [8.337, 10.475, 8.065], [10.288, 6.881, 9.376], [7.386, 8.302, 9.113], [1.876, 3.773, 9.542], [7.8, 8.762, 11.652], [5.408, 3.419, 7.668], [9.9, 5.67, 8.37], [0.828, 8.272, 14.024], [5.011, 6.562, 12.048], [10.489, 1.35, 7.653], [3.357, 1.663, 6.373], [2.194, 7.694, 11.198], [8.288, 2.269, 6.733], [4.562, 5.092, 12.621], [3.709, 7.096, 11.206], [5.648, 5.977, 17.63], [7.6, 7.591, 10.552], [9.252, 4.658, 5.883], [2.946, 2.609, 7.654], [0.332, 9.541, 6.222], [6.375, 1.321, 10.082], [2.288, 4.052, 7.982], [7.985, 3.82, 6.414], [8.599, 2.178, 9.369], [7.432, 2.49, 10.408], [4.647, 9.438, 7.454], [2.771, 10.284, 9.52], [0.233, 6.815, 6.2], [1.908, 10.267, 8.172], [6.268, 4.406, 8.658], [8.918, 1.454, 7.971], [4.84, 5.424, 6.05], [3.687, 3.795, 13.163], [10.433, 8.205, 8.449], [1.694, 7.809, 12.724], [6.616, 3.883, 10.128], [7.622, 9.087, 7.728], [9.041, 6.852, 10.432], [4.16, 0.255, 6.6], [5.475, 5.844, 8.625], [9.702, 1.922, 12.203], [4.175, 7.852, 7.206], [10.364, 5.351, 6.838], [8.543, 8.26, 6.675], [1.026, 4.237, 6.981], [6.084, 4.59, 16.927], [5.433, 7.488, 13.3], [4.233, 2.712, 5.456], [8.242, 2.604, 11.8], [5.255, 3.833, 6.072], [7.738, 7.964, 19.069], [6.527, 1.202, 23.485], [6.703, 3.143, 19.504], [6.53, 4.701, 23.494], [1.276, 1.2, 23.485], [0.965, 1.458, 16.302], [2.571, 9.942, 23.116], [3.469, 1.197, 15.754], [6.319, 6.438, 19.427], [9.297, 2.95, 21.726], [5.67, 1.242, 19.794], [5.761, 3.177, 17.729], [2.682, 4.621, 19.787], [8.968, 8.202, 23.537], [6.575, 6.448, 21.533], [1.925, 3.301, 16.224], [5.41, 4.675, 19.986], [6.572, 9.951, 21.528], [1.64, 6.131, 19.294], [0.304, 1.102, 19.747], [2.509, 7.914, 19.312], [5.399, 8.282, 19.869], [6.576, 2.958, 21.531], [10.044, 6.436, 17.583], [9.316, 4.44, 18.289], [1.324, 6.446, 21.533], [2.574, 2.945, 23.119], [6.528, 8.203, 23.486], [6.67, 9.776, 19.382], [7.826, 4.973, 19.495], [7.823, 9.948, 23.111], [4.044, 9.944, 21.726], [-0.09, 1.199, 22.011], [7.824, 2.948, 23.115], [5.501, 4.458, 15.454], [7.824, 6.448, 23.118], [2.572, 6.443, 23.12], [-0.091, 8.198, 22.012], [3.717, 8.196, 23.543], [4.185, 1.145, 18.021], [3.722, 4.694, 23.545], [2.96, 1.066, 19.675], [5.158, 8.196, 22.015], [-0.006, 8.333, 19.795], [4.046, 6.446, 21.732], [9.937, 1.229, 17.813], [1.275, 8.195, 23.488], [-0.088, 4.699, 22.016], [1.868, 5.277, 17.148], [1.686, 9.705, 19.356], [8.968, 1.196, 23.536], [9.295, 9.95, 21.72], [0.453, 3.086, 18.055], [3.716, 1.19, 23.538], [1.326, 2.955, 21.532], [0.366, 9.795, 17.658], [0.031, 4.886, 19.868], [7.877, 3.968, 14.326], [7.304, 10.436, 16.066], [5.163, 4.698, 22.019], [0.537, 6.983, 14.948], [1.865, 2.82, 19.531], [2.878, 10.141, 17.634], [4.048, 2.948, 21.732], [1.322, 9.946, 21.529], [8.972, 4.697, 23.539], [5.158, 1.196, 22.013], [8.503, 2.577, 18.711], [9.413, 8.37, 18.072], [1.279, 4.698, 23.493], [8.77, 1.573, 16.078], [9.296, 6.448, 21.729], [5.307, 0.61, 11.52], [6.325, 1.603, 15.169], [4.596, 10.31, 13.174], [2.74, 3.912, 14.475], [2.024, 10.543, 16.108], [7.481, 9.796, 13.858], [9.224, 3.036, 15.003], [8.237, 8.508, 16.236], [7.761, 4.716, 16.885], [6.282, 3.246, 14.49], [5.777, 9.076, 13.8], [1.574, 9.427, 14.858], [5.914, 10.475, 17.66], [4.783, 0.863, 14.657], [7.828, 6.382, 15.355], [10.385, 4.191, 15.806], [3.071, 2.816, 17.793], [4.863, 2.664, 13.495], [0.522, 5.842, 16.188]]}, "run_times": ["melt and quench of 2 cells with the learned potential PET-MAD, 64 runs (163 atoms): 2,232 to 5,127 s each on 4 vCPUs (AMD EPYC, Intel Xeon).", "r²SCAN relaxation, 123 runs (163 atoms): 96 to 1,731 s each on 16 vCPUs (AMD EPYC, Intel Xeon).", "HSE06 single point, 3 runs (163 atoms): 412 to 767 s each on 16 vCPUs (AMD EPYC, Intel Xeon)."]}